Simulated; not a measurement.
{"series": "Si–Si + H₂ → Si–H + H–Si, at the vacancy that O208 leaves in a stack of SiO₂ on Si(001) (model 3), and in stacks of the same bonding, by the channel's share of Ge", "what_changes": "the channel's share of Ge", "about": "These values are gathered from the members' own records, and the series may have further members that aren't given here. A pair of members is compared in the methods that have both. The methods disagree on it if two put it in opposite orders, each by more than any stated margin, and it's otherwise too close to tell if one is within that margin. Signs are counted likewise. A percentage is null where the mean size is within the margin. Agreement between methods doesn't show that they're right.", "quantities": [{"quantity": "the barrier from the start, in eV", "methods_and_checks": [{"for": ["0%: a vacancy of O, with Si"], "about": "Plane-wave PAW DFT, with waves that fade out about a cutoff of 510 eV and end at 561, the one k-point (¼, ¼, ¼) and 0.01 eV of Gaussian smearing. A learned potential proposed each route, and r²SCAN and HSE06 each relaxed its ends and its elastic band, unless a member's note says otherwise. The other hybrids are single points on HSE06's path, and the other functionals on r²SCAN's. Each member has its own lowest route, so the partner atoms can differ, as well as what the series changes. A route has a start and an end. Each is this route's own local minimum, with the reactants or the products side by side, and their lowest form can lie well under it. A site alone was relaxed once from the clean stack's structure, with no search for lower forms. Against 10 measured activation energies of H₂'s reaction with dangling bonds and of the H's loss, with zero-point terms, HSE06 was 0.35 eV off on average (16% of their size). That missed our marks, but beat predicting no change between like cases. The others' mean misses were: HISS 0.36 eV (17%), r²SCAN 0.39 eV (18%). At the Si and Ge of a channel, its barriers counted from H₂ in the gas were on average 0.33 eV too low (21%), and its energies to free an H atom 0.48 eV too high (18%). Some of the measured barriers count from H₂ dissolved in the oxide, which could move that first error by 0.1 eV (6%) either way. Those are all in Si, SiGe, SiC or SiO₂, and no other material's, passivant's or step's energy was checked. On SiO₂ on Si(001) (model 3): The disorder of so small a cell leaves a built-in field of about 0.5 V/nm in the film, in HSE06, which shifts its levels with depth."}, {"for": ["25%: a vacancy of O, with Si₀.₇₅Ge₀.₂₅"], "about": "Plane-wave PAW DFT, with waves that fade out about a cutoff of 510 eV and end at 561, the one k-point (¼, ¼, ¼) and 0.01 eV of Gaussian smearing. A learned potential proposed each route, and r²SCAN and HSE06 each relaxed its ends and its elastic band, unless a member's note says otherwise. The other hybrids are single points on HSE06's path, and the other functionals on r²SCAN's. Each member has its own lowest route, so the partner atoms can differ, as well as what the series changes. A route has a start and an end. Each is this route's own local minimum, with the reactants or the products side by side, and their lowest form can lie well under it. A site alone was relaxed once from the clean stack's structure, with no search for lower forms. Against 10 measured activation energies of H₂'s reaction with dangling bonds and of the H's loss, with zero-point terms, HSE06 was 0.35 eV off on average (16% of their size). That missed our marks, but beat predicting no change between like cases. The others' mean misses were: HISS 0.36 eV (17%), r²SCAN 0.39 eV (18%). At the Si and Ge of a channel, its barriers counted from H₂ in the gas were on average 0.33 eV too low (21%), and its energies to free an H atom 0.48 eV too high (18%). Some of the measured barriers count from H₂ dissolved in the oxide, which could move that first error by 0.1 eV (6%) either way. Those are all in Si, SiGe, SiC or SiO₂, and no other material's, passivant's or step's energy was checked. On SiO₂ on strained Si₀.₇₅Ge₀.₂₅(001): The disorder of so small a cell leaves a built-in field of about 0.5 V/nm in the film, in HSE06, which shifts its levels with depth. The alloy's order has two planes of pure Si and two of half Ge in turn, which a trend with depth will follow. The three planes beside interface 2 have no Ge."}, {"for": ["50%: a vacancy of O, with Si₀.₅Ge₀.₅"], "about": "Plane-wave PAW DFT, with waves that fade out about a cutoff of 510 eV and end at 561, the one k-point (¼, ¼, ¼) and 0.01 eV of Gaussian smearing. A learned potential proposed each route, and r²SCAN and HSE06 each relaxed its ends and its elastic band, unless a member's note says otherwise. The other hybrids are single points on HSE06's path, and the other functionals on r²SCAN's. Each member has its own lowest route, so the partner atoms can differ, as well as what the series changes. A route has a start and an end. Each is this route's own local minimum, with the reactants or the products side by side, and their lowest form can lie well under it. A site alone was relaxed once from the clean stack's structure, with no search for lower forms. Against 10 measured activation energies of H₂'s reaction with dangling bonds and of the H's loss, with zero-point terms, HSE06 was 0.35 eV off on average (16% of their size). That missed our marks, but beat predicting no change between like cases. The others' mean misses were: HISS 0.36 eV (17%), r²SCAN 0.39 eV (18%). At the Si and Ge of a channel, its barriers counted from H₂ in the gas were on average 0.33 eV too low (21%), and its energies to free an H atom 0.48 eV too high (18%). Some of the measured barriers count from H₂ dissolved in the oxide, which could move that first error by 0.1 eV (6%) either way. Those are all in Si, SiGe, SiC or SiO₂, and no other material's, passivant's or step's energy was checked. On SiO₂ on strained Si₀.₅Ge₀.₅(001): The disorder of so small a cell leaves a built-in field of about 0.5 V/nm in the film, in HSE06, which shifts its levels with depth."}], "members": [{"member": "0%: a vacancy of O, with Si", "HSE06": 1.48, "HISS": 1.57, "r²SCAN": 1.48, "r²SCAN+rVV10": 1.48, "RPBE": 1.54}, {"member": "25%: a vacancy of O, with Si₀.₇₅Ge₀.₂₅", "note": "In r²SCAN another route's start, with the reactants placed otherwise, lies 0.07 eV under this one's, so the barrier from there is that much higher.", "HSE06": 1.47, "HISS": 1.58, "r²SCAN": 1.42, "r²SCAN+rVV10": 1.42, "RPBE": 1.47}, {"member": "50%: a vacancy of O, with Si₀.₅Ge₀.₅", "note": "In r²SCAN another route's start, with the reactants placed otherwise, lies 0.07 eV under this one's, so the barrier from there is that much higher.", "HSE06": 1.45, "HISS": 1.55, "r²SCAN": 1.4, "r²SCAN+rVV10": 1.4, "RPBE": 1.45}], "agreement": {"margin": 0.05, "all methods": {"on_each_member's_sign": {"agree": 3, "disagree": 0}, "on_each_pair's_order": {"agree": 0, "disagree": 0, "too_close_to_tell": 3}}, "HISS against HSE06": {"on_each_member's_sign": {"agree": 3, "disagree": 0}, "on_each_pair's_order": {"agree": 0, "disagree": 0, "too_close_to_tell": 3}, "mean_difference": 0.1, "mean_absolute_difference_as_percent_of_the_mean_size": 6.8, "mean_absolute_difference_in_changes_between_members_as_percent_of_their_mean_size": null}, "r²SCAN against HSE06": {"on_each_member's_sign": {"agree": 3, "disagree": 0}, "on_each_pair's_order": {"agree": 0, "disagree": 0, "too_close_to_tell": 3}, "mean_difference": -0.0333, "mean_absolute_difference_as_percent_of_the_mean_size": 2.3, "mean_absolute_difference_in_changes_between_members_as_percent_of_their_mean_size": null}, "r²SCAN+rVV10 against HSE06": {"on_each_member's_sign": {"agree": 3, "disagree": 0}, "on_each_pair's_order": {"agree": 0, "disagree": 0, "too_close_to_tell": 3}, "mean_difference": -0.0333, "mean_absolute_difference_as_percent_of_the_mean_size": 2.3, "mean_absolute_difference_in_changes_between_members_as_percent_of_their_mean_size": null}, "RPBE against HSE06": {"on_each_member's_sign": {"agree": 3, "disagree": 0}, "on_each_pair's_order": {"agree": 0, "disagree": 0, "too_close_to_tell": 3}, "mean_difference": 0.02, "mean_absolute_difference_as_percent_of_the_mean_size": 1.4, "mean_absolute_difference_in_changes_between_members_as_percent_of_their_mean_size": null}}}, {"quantity": "the reverse barrier, in eV", "methods_and_checks": [{"for": ["0%: a vacancy of O, with Si"], "about": "Plane-wave PAW DFT, with waves that fade out about a cutoff of 510 eV and end at 561, the one k-point (¼, ¼, ¼) and 0.01 eV of Gaussian smearing. A learned potential proposed each route, and r²SCAN and HSE06 each relaxed its ends and its elastic band, unless a member's note says otherwise. The other hybrids are single points on HSE06's path, and the other functionals on r²SCAN's. Each member has its own lowest route, so the partner atoms can differ, as well as what the series changes. A route has a start and an end. Each is this route's own local minimum, with the reactants or the products side by side, and their lowest form can lie well under it. A site alone was relaxed once from the clean stack's structure, with no search for lower forms. Against 10 measured activation energies of H₂'s reaction with dangling bonds and of the H's loss, with zero-point terms, HSE06 was 0.35 eV off on average (16% of their size). That missed our marks, but beat predicting no change between like cases. The others' mean misses were: HISS 0.36 eV (17%), r²SCAN 0.39 eV (18%). At the Si and Ge of a channel, its barriers counted from H₂ in the gas were on average 0.33 eV too low (21%), and its energies to free an H atom 0.48 eV too high (18%). Some of the measured barriers count from H₂ dissolved in the oxide, which could move that first error by 0.1 eV (6%) either way. Those are all in Si, SiGe, SiC or SiO₂, and no other material's, passivant's or step's energy was checked. On SiO₂ on Si(001) (model 3): The disorder of so small a cell leaves a built-in field of about 0.5 V/nm in the film, in HSE06, which shifts its levels with depth."}, {"for": ["25%: a vacancy of O, with Si₀.₇₅Ge₀.₂₅"], "about": "Plane-wave PAW DFT, with waves that fade out about a cutoff of 510 eV and end at 561, the one k-point (¼, ¼, ¼) and 0.01 eV of Gaussian smearing. A learned potential proposed each route, and r²SCAN and HSE06 each relaxed its ends and its elastic band, unless a member's note says otherwise. The other hybrids are single points on HSE06's path, and the other functionals on r²SCAN's. Each member has its own lowest route, so the partner atoms can differ, as well as what the series changes. A route has a start and an end. Each is this route's own local minimum, with the reactants or the products side by side, and their lowest form can lie well under it. A site alone was relaxed once from the clean stack's structure, with no search for lower forms. Against 10 measured activation energies of H₂'s reaction with dangling bonds and of the H's loss, with zero-point terms, HSE06 was 0.35 eV off on average (16% of their size). That missed our marks, but beat predicting no change between like cases. The others' mean misses were: HISS 0.36 eV (17%), r²SCAN 0.39 eV (18%). At the Si and Ge of a channel, its barriers counted from H₂ in the gas were on average 0.33 eV too low (21%), and its energies to free an H atom 0.48 eV too high (18%). Some of the measured barriers count from H₂ dissolved in the oxide, which could move that first error by 0.1 eV (6%) either way. Those are all in Si, SiGe, SiC or SiO₂, and no other material's, passivant's or step's energy was checked. On SiO₂ on strained Si₀.₇₅Ge₀.₂₅(001): The disorder of so small a cell leaves a built-in field of about 0.5 V/nm in the film, in HSE06, which shifts its levels with depth. The alloy's order has two planes of pure Si and two of half Ge in turn, which a trend with depth will follow. The three planes beside interface 2 have no Ge."}, {"for": ["50%: a vacancy of O, with Si₀.₅Ge₀.₅"], "about": "Plane-wave PAW DFT, with waves that fade out about a cutoff of 510 eV and end at 561, the one k-point (¼, ¼, ¼) and 0.01 eV of Gaussian smearing. A learned potential proposed each route, and r²SCAN and HSE06 each relaxed its ends and its elastic band, unless a member's note says otherwise. The other hybrids are single points on HSE06's path, and the other functionals on r²SCAN's. Each member has its own lowest route, so the partner atoms can differ, as well as what the series changes. A route has a start and an end. Each is this route's own local minimum, with the reactants or the products side by side, and their lowest form can lie well under it. A site alone was relaxed once from the clean stack's structure, with no search for lower forms. Against 10 measured activation energies of H₂'s reaction with dangling bonds and of the H's loss, with zero-point terms, HSE06 was 0.35 eV off on average (16% of their size). That missed our marks, but beat predicting no change between like cases. The others' mean misses were: HISS 0.36 eV (17%), r²SCAN 0.39 eV (18%). At the Si and Ge of a channel, its barriers counted from H₂ in the gas were on average 0.33 eV too low (21%), and its energies to free an H atom 0.48 eV too high (18%). Some of the measured barriers count from H₂ dissolved in the oxide, which could move that first error by 0.1 eV (6%) either way. Those are all in Si, SiGe, SiC or SiO₂, and no other material's, passivant's or step's energy was checked. On SiO₂ on strained Si₀.₅Ge₀.₅(001): The disorder of so small a cell leaves a built-in field of about 0.5 V/nm in the film, in HSE06, which shifts its levels with depth."}], "members": [{"member": "0%: a vacancy of O, with Si", "HSE06": 2.07, "HISS": 2.32, "r²SCAN": 2.03, "r²SCAN+rVV10": 2.01, "RPBE": 1.76}, {"member": "25%: a vacancy of O, with Si₀.₇₅Ge₀.₂₅", "note": "In r²SCAN another route's start, with the reactants placed otherwise, lies 0.07 eV under this one's, so the barrier from there is that much higher.", "HSE06": 2.07, "HISS": 2.33, "r²SCAN": 2.04, "r²SCAN+rVV10": 2.01, "RPBE": 1.76}, {"member": "50%: a vacancy of O, with Si₀.₅Ge₀.₅", "note": "In r²SCAN another route's start, with the reactants placed otherwise, lies 0.07 eV under this one's, so the barrier from there is that much higher.", "HSE06": 2.08, "HISS": 2.34, "r²SCAN": 2.05, "r²SCAN+rVV10": 2.03, "RPBE": 1.77}], "agreement": {"margin": 0.05, "all methods": {"on_each_member's_sign": {"agree": 3, "disagree": 0}, "on_each_pair's_order": {"agree": 0, "disagree": 0, "too_close_to_tell": 3}}, "HISS against HSE06": {"on_each_member's_sign": {"agree": 3, "disagree": 0}, "on_each_pair's_order": {"agree": 0, "disagree": 0, "too_close_to_tell": 3}, "mean_difference": 0.257, "mean_absolute_difference_as_percent_of_the_mean_size": 12.4, "mean_absolute_difference_in_changes_between_members_as_percent_of_their_mean_size": null}, "r²SCAN against HSE06": {"on_each_member's_sign": {"agree": 3, "disagree": 0}, "on_each_pair's_order": {"agree": 0, "disagree": 0, "too_close_to_tell": 3}, "mean_difference": -0.0333, "mean_absolute_difference_as_percent_of_the_mean_size": 1.6, "mean_absolute_difference_in_changes_between_members_as_percent_of_their_mean_size": null}, "r²SCAN+rVV10 against HSE06": {"on_each_member's_sign": {"agree": 3, "disagree": 0}, "on_each_pair's_order": {"agree": 0, "disagree": 0, "too_close_to_tell": 3}, "mean_difference": -0.0567, "mean_absolute_difference_as_percent_of_the_mean_size": 2.7, "mean_absolute_difference_in_changes_between_members_as_percent_of_their_mean_size": null}, "RPBE against HSE06": {"on_each_member's_sign": {"agree": 3, "disagree": 0}, "on_each_pair's_order": {"agree": 0, "disagree": 0, "too_close_to_tell": 3}, "mean_difference": -0.31, "mean_absolute_difference_as_percent_of_the_mean_size": 15.0, "mean_absolute_difference_in_changes_between_members_as_percent_of_their_mean_size": null}}}, {"quantity": "the reaction energy, in eV", "methods_and_checks": [{"for": ["0%: a vacancy of O, with Si"], "about": "Plane-wave PAW DFT, with waves that fade out about a cutoff of 510 eV and end at 561, the one k-point (¼, ¼, ¼) and 0.01 eV of Gaussian smearing. A learned potential proposed each route, and r²SCAN and HSE06 each relaxed its ends and its elastic band, unless a member's note says otherwise. The other hybrids are single points on HSE06's path, and the other functionals on r²SCAN's. Each member has its own lowest route, so the partner atoms can differ, as well as what the series changes. A route has a start and an end. Each is this route's own local minimum, with the reactants or the products side by side, and their lowest form can lie well under it. A site alone was relaxed once from the clean stack's structure, with no search for lower forms. Against 10 measured activation energies of H₂'s reaction with dangling bonds and of the H's loss, with zero-point terms, HSE06 was 0.35 eV off on average (16% of their size). That missed our marks, but beat predicting no change between like cases. The others' mean misses were: HISS 0.36 eV (17%), r²SCAN 0.39 eV (18%). At the Si and Ge of a channel, its barriers counted from H₂ in the gas were on average 0.33 eV too low (21%), and its energies to free an H atom 0.48 eV too high (18%). Some of the measured barriers count from H₂ dissolved in the oxide, which could move that first error by 0.1 eV (6%) either way. Those are all in Si, SiGe, SiC or SiO₂, and no other material's, passivant's or step's energy was checked. On SiO₂ on Si(001) (model 3): The disorder of so small a cell leaves a built-in field of about 0.5 V/nm in the film, in HSE06, which shifts its levels with depth."}, {"for": ["25%: a vacancy of O, with Si₀.₇₅Ge₀.₂₅"], "about": "Plane-wave PAW DFT, with waves that fade out about a cutoff of 510 eV and end at 561, the one k-point (¼, ¼, ¼) and 0.01 eV of Gaussian smearing. A learned potential proposed each route, and r²SCAN and HSE06 each relaxed its ends and its elastic band, unless a member's note says otherwise. The other hybrids are single points on HSE06's path, and the other functionals on r²SCAN's. Each member has its own lowest route, so the partner atoms can differ, as well as what the series changes. A route has a start and an end. Each is this route's own local minimum, with the reactants or the products side by side, and their lowest form can lie well under it. A site alone was relaxed once from the clean stack's structure, with no search for lower forms. Against 10 measured activation energies of H₂'s reaction with dangling bonds and of the H's loss, with zero-point terms, HSE06 was 0.35 eV off on average (16% of their size). That missed our marks, but beat predicting no change between like cases. The others' mean misses were: HISS 0.36 eV (17%), r²SCAN 0.39 eV (18%). At the Si and Ge of a channel, its barriers counted from H₂ in the gas were on average 0.33 eV too low (21%), and its energies to free an H atom 0.48 eV too high (18%). Some of the measured barriers count from H₂ dissolved in the oxide, which could move that first error by 0.1 eV (6%) either way. Those are all in Si, SiGe, SiC or SiO₂, and no other material's, passivant's or step's energy was checked. On SiO₂ on strained Si₀.₇₅Ge₀.₂₅(001): The disorder of so small a cell leaves a built-in field of about 0.5 V/nm in the film, in HSE06, which shifts its levels with depth. The alloy's order has two planes of pure Si and two of half Ge in turn, which a trend with depth will follow. The three planes beside interface 2 have no Ge."}, {"for": ["50%: a vacancy of O, with Si₀.₅Ge₀.₅"], "about": "Plane-wave PAW DFT, with waves that fade out about a cutoff of 510 eV and end at 561, the one k-point (¼, ¼, ¼) and 0.01 eV of Gaussian smearing. A learned potential proposed each route, and r²SCAN and HSE06 each relaxed its ends and its elastic band, unless a member's note says otherwise. The other hybrids are single points on HSE06's path, and the other functionals on r²SCAN's. Each member has its own lowest route, so the partner atoms can differ, as well as what the series changes. A route has a start and an end. Each is this route's own local minimum, with the reactants or the products side by side, and their lowest form can lie well under it. A site alone was relaxed once from the clean stack's structure, with no search for lower forms. Against 10 measured activation energies of H₂'s reaction with dangling bonds and of the H's loss, with zero-point terms, HSE06 was 0.35 eV off on average (16% of their size). That missed our marks, but beat predicting no change between like cases. The others' mean misses were: HISS 0.36 eV (17%), r²SCAN 0.39 eV (18%). At the Si and Ge of a channel, its barriers counted from H₂ in the gas were on average 0.33 eV too low (21%), and its energies to free an H atom 0.48 eV too high (18%). Some of the measured barriers count from H₂ dissolved in the oxide, which could move that first error by 0.1 eV (6%) either way. Those are all in Si, SiGe, SiC or SiO₂, and no other material's, passivant's or step's energy was checked. On SiO₂ on strained Si₀.₅Ge₀.₅(001): The disorder of so small a cell leaves a built-in field of about 0.5 V/nm in the film, in HSE06, which shifts its levels with depth."}], "members": [{"member": "0%: a vacancy of O, with Si", "HSE06": -0.59, "HISS": -0.75, "r²SCAN": -0.55, "r²SCAN+rVV10": -0.53, "RPBE": -0.23}, {"member": "25%: a vacancy of O, with Si₀.₇₅Ge₀.₂₅", "note": "In r²SCAN another route's start, with the reactants placed otherwise, lies 0.07 eV under this one's, so the barrier from there is that much higher.", "HSE06": -0.59, "HISS": -0.75, "r²SCAN": -0.62, "r²SCAN+rVV10": -0.6, "RPBE": -0.28}, {"member": "50%: a vacancy of O, with Si₀.₅Ge₀.₅", "note": "In r²SCAN another route's start, with the reactants placed otherwise, lies 0.07 eV under this one's, so the barrier from there is that much higher.", "HSE06": -0.64, "HISS": -0.79, "r²SCAN": -0.65, "r²SCAN+rVV10": -0.63, "RPBE": -0.32}], "agreement": {"margin": 0.05, "all methods": {"on_each_member's_sign": {"agree": 3, "disagree": 0}, "on_each_pair's_order": {"agree": 0, "disagree": 0, "too_close_to_tell": 3}}, "HISS against HSE06": {"on_each_member's_sign": {"agree": 3, "disagree": 0}, "on_each_pair's_order": {"agree": 0, "disagree": 0, "too_close_to_tell": 3}, "mean_difference": -0.157, "mean_absolute_difference_as_percent_of_the_mean_size": 25.8, "mean_absolute_difference_in_changes_between_members_as_percent_of_their_mean_size": null}, "r²SCAN against HSE06": {"on_each_member's_sign": {"agree": 3, "disagree": 0}, "on_each_pair's_order": {"agree": 0, "disagree": 0, "too_close_to_tell": 3}, "mean_difference": 0.0, "mean_absolute_difference_as_percent_of_the_mean_size": 4.4, "mean_absolute_difference_in_changes_between_members_as_percent_of_their_mean_size": null}, "r²SCAN+rVV10 against HSE06": {"on_each_member's_sign": {"agree": 3, "disagree": 0}, "on_each_pair's_order": {"agree": 0, "disagree": 0, "too_close_to_tell": 3}, "mean_difference": 0.02, "mean_absolute_difference_as_percent_of_the_mean_size": 4.4, "mean_absolute_difference_in_changes_between_members_as_percent_of_their_mean_size": null}, "RPBE against HSE06": {"on_each_member's_sign": {"agree": 3, "disagree": 0}, "on_each_pair's_order": {"agree": 0, "disagree": 0, "too_close_to_tell": 3}, "mean_difference": 0.33, "mean_absolute_difference_as_percent_of_the_mean_size": 54.4, "mean_absolute_difference_in_changes_between_members_as_percent_of_their_mean_size": null}}}, {"quantity": "the top's height over the separated reactants, with the site neutral, any molecule in the gas and any carrier at the band edge of the material that each member names, in eV", "methods_and_checks": [{"for": ["0%: a vacancy of O, with Si"], "about": "Plane-wave PAW DFT, with waves that fade out about a cutoff of 510 eV and end at 561, the one k-point (¼, ¼, ¼) and 0.01 eV of Gaussian smearing. A learned potential proposed each route, and r²SCAN and HSE06 each relaxed its ends and its elastic band, unless a member's note says otherwise. The other hybrids are single points on HSE06's path, and the other functionals on r²SCAN's. Each member has its own lowest route, so the partner atoms can differ, as well as what the series changes. A route has a start and an end. Each is this route's own local minimum, with the reactants or the products side by side, and their lowest form can lie well under it. A site alone was relaxed once from the clean stack's structure, with no search for lower forms. Against 10 measured activation energies of H₂'s reaction with dangling bonds and of the H's loss, with zero-point terms, HSE06 was 0.35 eV off on average (16% of their size). That missed our marks, but beat predicting no change between like cases. The others' mean misses were: HISS 0.36 eV (17%), r²SCAN 0.39 eV (18%). At the Si and Ge of a channel, its barriers counted from H₂ in the gas were on average 0.33 eV too low (21%), and its energies to free an H atom 0.48 eV too high (18%). Some of the measured barriers count from H₂ dissolved in the oxide, which could move that first error by 0.1 eV (6%) either way. Those are all in Si, SiGe, SiC or SiO₂, and no other material's, passivant's or step's energy was checked. On SiO₂ on Si(001) (model 3): The disorder of so small a cell leaves a built-in field of about 0.5 V/nm in the film, in HSE06, which shifts its levels with depth."}, {"for": ["25%: a vacancy of O, with Si₀.₇₅Ge₀.₂₅"], "about": "Plane-wave PAW DFT, with waves that fade out about a cutoff of 510 eV and end at 561, the one k-point (¼, ¼, ¼) and 0.01 eV of Gaussian smearing. A learned potential proposed each route, and r²SCAN and HSE06 each relaxed its ends and its elastic band, unless a member's note says otherwise. The other hybrids are single points on HSE06's path, and the other functionals on r²SCAN's. Each member has its own lowest route, so the partner atoms can differ, as well as what the series changes. A route has a start and an end. Each is this route's own local minimum, with the reactants or the products side by side, and their lowest form can lie well under it. A site alone was relaxed once from the clean stack's structure, with no search for lower forms. Against 10 measured activation energies of H₂'s reaction with dangling bonds and of the H's loss, with zero-point terms, HSE06 was 0.35 eV off on average (16% of their size). That missed our marks, but beat predicting no change between like cases. The others' mean misses were: HISS 0.36 eV (17%), r²SCAN 0.39 eV (18%). At the Si and Ge of a channel, its barriers counted from H₂ in the gas were on average 0.33 eV too low (21%), and its energies to free an H atom 0.48 eV too high (18%). Some of the measured barriers count from H₂ dissolved in the oxide, which could move that first error by 0.1 eV (6%) either way. Those are all in Si, SiGe, SiC or SiO₂, and no other material's, passivant's or step's energy was checked. On SiO₂ on strained Si₀.₇₅Ge₀.₂₅(001): The disorder of so small a cell leaves a built-in field of about 0.5 V/nm in the film, in HSE06, which shifts its levels with depth. The alloy's order has two planes of pure Si and two of half Ge in turn, which a trend with depth will follow. The three planes beside interface 2 have no Ge."}, {"for": ["50%: a vacancy of O, with Si₀.₅Ge₀.₅"], "about": "Plane-wave PAW DFT, with waves that fade out about a cutoff of 510 eV and end at 561, the one k-point (¼, ¼, ¼) and 0.01 eV of Gaussian smearing. A learned potential proposed each route, and r²SCAN and HSE06 each relaxed its ends and its elastic band, unless a member's note says otherwise. The other hybrids are single points on HSE06's path, and the other functionals on r²SCAN's. Each member has its own lowest route, so the partner atoms can differ, as well as what the series changes. A route has a start and an end. Each is this route's own local minimum, with the reactants or the products side by side, and their lowest form can lie well under it. A site alone was relaxed once from the clean stack's structure, with no search for lower forms. Against 10 measured activation energies of H₂'s reaction with dangling bonds and of the H's loss, with zero-point terms, HSE06 was 0.35 eV off on average (16% of their size). That missed our marks, but beat predicting no change between like cases. The others' mean misses were: HISS 0.36 eV (17%), r²SCAN 0.39 eV (18%). At the Si and Ge of a channel, its barriers counted from H₂ in the gas were on average 0.33 eV too low (21%), and its energies to free an H atom 0.48 eV too high (18%). Some of the measured barriers count from H₂ dissolved in the oxide, which could move that first error by 0.1 eV (6%) either way. Those are all in Si, SiGe, SiC or SiO₂, and no other material's, passivant's or step's energy was checked. On SiO₂ on strained Si₀.₅Ge₀.₅(001): The disorder of so small a cell leaves a built-in field of about 0.5 V/nm in the film, in HSE06, which shifts its levels with depth."}], "members": [{"member": "0%: a vacancy of O, with Si", "HSE06": 1.65, "HISS": 1.7, "r²SCAN": 1.6, "r²SCAN+rVV10": 1.5, "RPBE": 1.96}, {"member": "25%: a vacancy of O, with Si₀.₇₅Ge₀.₂₅", "note": "In r²SCAN another route's start, with the reactants placed otherwise, lies 0.07 eV under this one's, so the barrier from there is that much higher.", "HSE06": 1.65, "HISS": 1.7, "r²SCAN": 1.6, "r²SCAN+rVV10": 1.51, "RPBE": 1.95}, {"member": "50%: a vacancy of O, with Si₀.₅Ge₀.₅", "note": "In r²SCAN another route's start, with the reactants placed otherwise, lies 0.07 eV under this one's, so the barrier from there is that much higher.", "HSE06": 1.63, "HISS": 1.68, "r²SCAN": 1.58, "r²SCAN+rVV10": 1.48, "RPBE": 1.94}], "agreement": {"margin": 0.05, "all methods": {"on_each_member's_sign": {"agree": 3, "disagree": 0}, "on_each_pair's_order": {"agree": 0, "disagree": 0, "too_close_to_tell": 3}}, "HISS against HSE06": {"on_each_member's_sign": {"agree": 3, "disagree": 0}, "on_each_pair's_order": {"agree": 0, "disagree": 0, "too_close_to_tell": 3}, "mean_difference": 0.05, "mean_absolute_difference_as_percent_of_the_mean_size": 3.0, "mean_absolute_difference_in_changes_between_members_as_percent_of_their_mean_size": null}, "r²SCAN against HSE06": {"on_each_member's_sign": {"agree": 3, "disagree": 0}, "on_each_pair's_order": {"agree": 0, "disagree": 0, "too_close_to_tell": 3}, "mean_difference": -0.05, "mean_absolute_difference_as_percent_of_the_mean_size": 3.0, "mean_absolute_difference_in_changes_between_members_as_percent_of_their_mean_size": null}, "r²SCAN+rVV10 against HSE06": {"on_each_member's_sign": {"agree": 3, "disagree": 0}, "on_each_pair's_order": {"agree": 0, "disagree": 0, "too_close_to_tell": 3}, "mean_difference": -0.147, "mean_absolute_difference_as_percent_of_the_mean_size": 8.9, "mean_absolute_difference_in_changes_between_members_as_percent_of_their_mean_size": null}, "RPBE against HSE06": {"on_each_member's_sign": {"agree": 3, "disagree": 0}, "on_each_pair's_order": {"agree": 0, "disagree": 0, "too_close_to_tell": 3}, "mean_difference": 0.307, "mean_absolute_difference_as_percent_of_the_mean_size": 18.7, "mean_absolute_difference_in_changes_between_members_as_percent_of_their_mean_size": null}}}]}